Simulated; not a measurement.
{"formula": "K4Al3Si3O12", "space_group": "P-43n", "property": "electric field gradients and quadrupole couplings", "method": {"name": "r²SCAN", "program": "dft", "known_error": "In our tests on 74 crystals, none a known magnet or with a U, 83 quadrupole couplings lay typically 10% from the measured ones, but small ones can be far off, and in four salts with nearly degenerate d orbitals Fe's Mössbauer splittings were mostly 1.6 to 3 times too large."}, "notes": ["The gradients are for atoms at rest. Vzz is the tensor's principal value of largest size. A coupling is the size of eQVzz/h, for the isotope's tabulated quadrupole moment Q (Stone, IAEA, INDC(NDS)-0833, 2021).", "The gradients are those of the magnetic state, whose order, uneven filling of the orbitals or slight distortion can give a site a gradient or an asymmetry that the structure's symmetry forbids. Where it makes a site's atoms differ, the largest is given. An NQR line leaves out the hyperfine field of that order, which would split it.", "The remaining notes are on the crystal's structure and ground state.", "Without a U, r²SCAN can turn an insulating oxide or halide with moments into a metal.", "r²SCAN can give a metal moments that are too large, or that the real one lacks, and can choose the wrong order."], "caution": "Some of these results are doubtful; see the notes after them.", "structure": {"cell": {"a": 9.272}, "sites": [["K", "8e", 0.1849, 0.1849, 0.1849], ["Al", "6c", 0.25, 0.5, 0], ["Si", "6d", 0.25, 0, 0.5], ["O", "24i", 0.0227, 0.3558, 0.6536]], "relaxed_in": "r²SCAN", "starting_structure": "a calculated one from the Materials Project"}, "values": {"sites": {"K": {"Vzz_1e21_V_per_m2": 1.56, "asymmetry": 0.0, "isotope": "39K", "quadrupole_coupling_size_MHz": 2.27, "highest_NQR_line_MHz": 1.14}, "Al": {"Vzz_1e21_V_per_m2": -0.31, "asymmetry": 0.0, "Vzz_axis": "along ⟨100⟩", "isotope": "27Al", "quadrupole_coupling_size_MHz": 1.11, "highest_NQR_line_MHz": 0.334}, "Si": {"Vzz_1e21_V_per_m2": 0.22, "asymmetry": 0.0}, "O": {"Vzz_1e21_V_per_m2": 6.59, "asymmetry": 0.1, "isotope": "17O", "quadrupole_coupling_size_MHz": 4.08, "highest_NQR_line_MHz": 1.22}}}, "ground_state": {"method": "r²SCAN", "program": "dft", "energy_above_hull_meV_per_atom": 16, "magnetic_order": "ferromagnetic", "kind_of_order_is_decided_in_this_method": false}, "notes_on_the_results": {"notes": ["Among the atoms of Al, Vzz lies along 3 different directions.", "By Löwdin's projections, Al's p orbital along the axis of Vzz holds 0.38 electrons, and the two across it 0.41 each on average. These counts move charge from anions to cations, so they compare only between sites with like neighbours, and to about 0.03 electron. In our tests an imbalance of under 0.2 electron followed the gradient poorly.", "At K, Si and O, a coarser mesh of k-points may change the gradient by up to a quarter, or by 0.04 × 10²¹ V/m² where it is small.", "The remaining notes are on the crystal's structure and ground state.", "The magnetic order is undecided, since a rougher run with opposed spins, which are slight within the atomic spheres, ended near or below parallel spins and wasn't followed up."]}, "run_times": {"this_property": ["r²SCAN single point with electric field gradients, 2 runs (44 atoms, spin-polarised): 75 s (5×5×5 k-mesh) and 83 s (128 k-points) on 16 vCPUs (AMD EPYC).", "r²SCAN single point (44 atoms, 108 k-points, spin-polarised): 85 s on 16 vCPUs (AMD EPYC).", "Together these used 65 vCPU-minutes."]}}